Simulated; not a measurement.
{"formula": "TlSn2Cl5", "space_group": "I4/mcm", "property": "electric field gradients and quadrupole couplings", "method": {"name": "r²SCAN+rVV10", "program": "dft", "known_error": "In our tests on 74 crystals, 83 quadrupole couplings of various elements lay typically 10% from the measured ones, and within 25% four times in five, though small ones can be far off."}, "notes": ["The gradients are for atoms at rest. Vzz is the tensor's principal value of largest size. A coupling is the size of eQVzz/h, for the isotope's tabulated quadrupole moment Q (Stone, IAEA, INDC(NDS)-0833, 2021). A site's number counts its element's sites in the structure's order.", "Spin–orbit coupling is left out, which can move the gradients at and beside Tl and Sn. In our tests it moved some heavy elements' by next to nothing, and Bi's in Bi₂Se₃ by over half.", "We haven't compared a gradient at Tl with measurement, so the known error doesn't cover it.", "The remaining notes are on the crystal's structure and ground state.", "Without spin–orbit coupling, the gap in r²SCAN+rVV10 of a halide of Tl or Pb is typically about 10% too narrow."], "structure": {"cell": {"a": 7.959, "c": 13.709}, "sites": [["Tl", "4a", 0, 0, 0.25], ["Sn", "8h", 0.1744, 0.6744, 0], ["Cl", "4c", 0, 0, 0], ["Cl", "16l", 0.1652, 0.6652, 0.3635]], "relaxed_in": "r²SCAN+rVV10", "starting_structure": "a calculated one, made by putting other elements into a structure from the Materials Project or the Crystallography Open Database and relaxing it with the learned potential PET-OMat"}, "values": {"sites": {"Tl": {"Vzz_1e21_V_per_m2": 1.16, "asymmetry": 0.0}, "Sn": {"Vzz_1e21_V_per_m2": 13.4, "asymmetry": 0.79}, "Cl1": {"Vzz_1e21_V_per_m2": -8.12, "asymmetry": 0.0, "Vzz_axis": "along c", "isotope": "35Cl", "quadrupole_coupling_size_MHz": 16.0, "highest_NQR_line_MHz": 8.02}, "Cl2": {"Vzz_1e21_V_per_m2": 7.3, "asymmetry": 0.12, "Vzz_axis": "towards a neighbouring Sn", "isotope": "35Cl", "quadrupole_coupling_size_MHz": 14.4, "highest_NQR_line_MHz": 7.22}}}, "ground_state": {"method": "r²SCAN+rVV10", "program": "dft", "energy_above_hull_meV_per_atom": 0, "magnetic_order": "none"}, "notes_on_the_results": {"notes": ["By Löwdin's projections, Cl1's p orbital along the axis of Vzz holds 1.90 electrons, and the two across it 1.76 each on average; Cl2's p orbital along the axis of Vzz holds 1.71 electrons, and the two across it 1.85 each on average. These counts move charge from anions to cations, so they compare only between sites with like neighbours, and to about 0.03 electron. In our tests an imbalance of under 0.2 electron followed the gradient poorly."]}, "run_times": {"this_property": ["r²SCAN+rVV10 single point with electric field gradients (16 atoms, 5×5×5 k-mesh): 50 s on 4 vCPUs (Intel Xeon).", "r²SCAN+rVV10 single point (16 atoms, 5×5×5 k-mesh): 55 s on 4 vCPUs (Intel Xeon).", "Together these used 7.0 vCPU-minutes."]}}